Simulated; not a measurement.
{"formula": "CoPd2", "space_group": "Immm", "property": "relaxed structure and formation energy", "method": {"name": "r²SCAN", "program": "dft", "known_error": "On magnetic metals in our tests, it missed measured formation enthalpies by 0.08 eV per atom and volumes by 2% on average. Its competing phases and elements may have used one too. Put on one zero, their energies agreed within 0.13 meV per atom in nine of ten, but about one magnetic run in fifty ended in another state."}, "notes": ["A learned potential took the relaxation's first steps, and DFT finished it. No distortion of lower symmetry was looked for, except any that an order of spins or orbitals brings, so the crystal may be unstable against one.", "The hull is built from a list of measured and predicted phases of these elements, in the same method. Most of those were relaxed by a learned potential and then loosely by DFT, which in a few left the potential's cell as it was.", "In our tests the cohesive energies of 22 transition metals missed by 0.4 eV per atom on average, and a compound carries its elements' errors in proportion.", "The states at the Fermi level are averaged over about 0.1 eV.", "The formation energy is relative to ferromagnetic fcc Co (lower in r²SCAN than its usual form) and fcc Pd (ferromagnetic in r²SCAN, unlike the real metal; the moments lower it by about 10 meV per atom).", "r²SCAN puts the magnetic metals Cr, Fe and Co too low in energy beside many of their compounds, so one that has been made can seem unstable, most of all where that element is among its competing phases. In our tests, the formation energies of CoSb, Co₂P, Zr₂Co, HfCo₂, FeGe, FeSi and Cr₃Si lay about 0.1 to 0.2 eV per atom above measured ones, but those of Pt's alloys with Cr or Fe (CrPt₃, FePt, FePt₃ and Fe₃Pt) lay about as far below.", "r²SCAN can give a metal moments that are too large, or that the real one lacks, and can choose the wrong order."], "values": {"formation_energy_eV_per_atom": 0.007, "energy_above_hull_meV_per_atom": 32, "cohesive_energy_eV_per_atom": 4.3, "band_gap_eV": 0.0, "states_at_fermi_level_per_eV_per_atom": 0.61, "unenhanced_sommerfeld_coefficient_mJ_per_K2_per_mol_of_atoms": 1.43, "density_g_per_cm3": 10.85, "volume_Å3_per_atom": 13.87, "magnetic_order": "ferromagnetic", "kind_of_order_is_decided_in_this_method": true, "net_moment_μB_per_formula_unit": 2.74, "dimensions_of_bonding": 3, "is_polar": false, "nearest_neighbours_Å": {"Pd–Pd": 2.65, "Co–Pd": 2.66}, "neighbours": {"Co": "10 Pd (8 at 2.66 and 2 at 2.78 Å) and 2 Co at 2.70 Å [cuboctahedron]", "Pd": "7 Pd (1 at 2.65, 2 at 2.70 and 4 at 2.73 Å) and 5 Co (4 at 2.66 and 1 at 2.78 Å) [cuboctahedron]"}, "lowest_mixture_of_other_formulas": [{"formula": "CoPd3", "space_group": "P4/mmm", "share_of_atoms": 0.889, "formation_energy_eV_per_atom": -0.019, "structure_is_from": "Alexandria"}, {"formula": "Co", "share_of_atoms": 0.111}], "energy_above_that_mixture_meV_per_atom": 24}, "structure": {"cell": {"a": 2.7, "b": 3.754, "c": 8.209}, "sites": [["Co", "2a", 0, 0, 0], ["Pd", "4i", 0, 0, 0.3388]], "relaxed_in": "r²SCAN", "before_relaxation": {"source": "a calculated one, made by putting other elements into a structure from the Materials Project or the Crystallography Open Database and relaxing it with the learned potential PET-OMat", "space_group": "Immm", "cell": {"a": 2.72, "b": 3.766, "c": 8.217}, "sites": [["Co", "2a", 0, 0, 0], ["Pd", "4i", 0, 0, 0.3384]]}}, "notes_on_the_results": {"notes": ["The crystal lies 32 meV per atom above another structure of this formula, one from Alexandria in space group I4/mmm. That structure has a formation energy of −0.025 eV per atom and 13.8 Å³ per atom, and is listed with 3 atoms in its primitive cell. On its own mesh of k-points, that structure's gap is zero in r²SCAN."]}, "run_times": {"relaxation_and_ground_state": ["The learned potential PET-OMat, first guess at the structure, which DFT may not use (3 atoms): 6 s on 4 vCPUs (Intel Xeon).", "r²SCAN single point, 9 runs: from 5 s (3 atoms, 192 k-points, spin-polarised) to 43 s (6 atoms, 1,050 k-points, spin-polarised) on 4 vCPUs, summing to 2.8 min.", "r²SCAN single point, 4 runs (12 atoms, 288 k-points, spin-polarised, light settings): 10 to 20 s each on 16 vCPUs (AMD EPYC), summing to 53 s.", "r²SCAN relaxation (3 atoms, 960 k-points, spin-polarised, 5 steps): 23 s on 4 vCPUs (AMD EPYC).", "r²SCAN relaxation, 4 runs (spin-polarised): from 10 s (6 atoms, 420 k-points, 5 steps) to 26 s (6 atoms, 8×8×8 k-mesh, 6 steps) on 16 vCPUs, summing to 84 s.", "r²SCAN single point with band energies (3 atoms, 5,184 k-points, bands at 711 k-points, spin-polarised): 31 s on 4 vCPUs (AMD EPYC 9R45).", "Together these used 52 vCPU-minutes."]}}